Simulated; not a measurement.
{"formula": "Sn2GeS4", "space_group": "P2_1/c", "property": "refractive index and optical absorption", "method": {"name": "r²SCAN+rVV10 by independent particles, moved to HSE06's gap, without excitons, local fields, phonons or spin–orbit coupling", "program": "dft", "known_error": "In our tests on 54 crystals with direct gaps over 1.2 eV, it missed the refractive index measured below the gap by 3% on average, while Abbe numbers were about a quarter too high, and absorption near the edge was often only half the measured."}, "notes": ["Local fields would lower the index and the absorption most for light polarised perpendicular to its layers. In our tests on four layered semiconductors, that index less the one within the layers was 0.2 to 0.6 too high, so a large birefringence may be half the real one, and a small one many times too small or of the wrong sign.", "The onsets share the error of HSE06's gap. In our tests on 150 semiconductors to which it gave 1 to 4 eV, HSE06 missed the measured gap by 0.3 eV on average, and was up to about 1 eV too narrow in ionic ones.", "The remaining notes are on the crystal's structure and ground state.", "The gap in r²SCAN+rVV10 is typically 20 to 30% too narrow, by our tests."], "structure": {"cell": {"a": 8.318, "b": 8.289, "c": 11.456, "beta": 117.79}, "sites": [["Sn", "4e", -0.0096, 0.2375, 0.1014], ["Sn", "4e", 0.4488, 0.6538, 0.6984], ["Ge", "4e", 0.2966, 0.216, 0.477], ["S", "4e", 0.0544, 0.1288, 0.9095], ["S", "4e", 0.248, 0.0331, 0.6008], ["S", "4e", 0.3046, 0.1191, 0.298], ["S", "4e", 0.4406, 0.6756, 0.3909]], "relaxed_in": "r²SCAN+rVV10", "starting_structure": "a guess, made by putting other elements into another crystal's structure, and relaxing or resizing it with learned potentials"}, "values": {"refractive_index_at_long_wavelengths": 2.79, "electronic_permittivity": 7.78, "refractive_index_at_589_nm": 3.08, "refractive_index_at_589_nm_by_polarisation": {"along b": 3.04, "at 8° from a": 3.04, "nearly perpendicular to the ab plane": 3.15}, "birefringence_at_long_wavelengths": 0.085, "birefringence_at_589_nm": 0.114, "abbe_number": null, "onset_of_direct_absorption_at_1_per_μm_eV": 2.54, "onset_above_band_gap_eV": 0.37, "onset_of_direct_absorption_at_10_per_μm_eV": 3.03, "direct_absorption_at_589_nm_per_μm": 0, "efficiency_of_an_ideal_solar_cell_0.5_μm_thick_by_direct_absorption_percent": 9.9}, "ground_state": {"method": "r²SCAN+rVV10", "program": "dft", "energy_above_hull_meV_per_atom": 22, "magnetic_order": "none"}, "notes_on_the_results": {"notes": ["Every transition is moved up by 0.50 eV, which makes the least direct gap 2.33 eV, as in HSE06. The band gap in HSE06 is 2.18 eV, and without phonons nothing is absorbed between the two.", "The transition across r²SCAN+rVV10's least direct gap, at Γ, is forbidden or nearly so: its Kane energy 2|p|²/m is under 0.01 eV. The first transition at that point whose mean Kane energy is 1 eV or more lies 0.68 eV higher.", "Some polarisation reaches 1 per μm at 2.47 eV, and at 2.77 eV all of them do, a spread of 0.29 eV. The first polarisation lies along c and the last at 16° from a, 80° apart.", "Up to 9 eV, the mean ε₂, smoothed by 0.1 eV, has a peak of 13 at 4.9 eV.", "The mean index rises by 0.3127 from 656 to 486 nm, for an Abbe number of 6.6, which doesn't count, since the crystal absorbs at or near those wavelengths.", "Sunlight (AM1.5G) offers 11.0 mA/cm² above the band gap of 2.18 eV, of which a film 500 nm thick on a mirror, with no reflection at its front, absorbs 5.8 by direct transitions. With only the radiative loss of a perfect absorber with that gap, a film's efficiency would be 9.9%."]}, "run_times": {"this_property": ["HSE06 single point with band energies (28 atoms, 18 k-points, bands at 7 k-points): 33 s on 32 vCPUs (AMD EPYC).", "r²SCAN+rVV10 single point with independent-particle optics (28 atoms, 24 k-points, 259 bands, k·p interpolation between the k-points): 46 s on 16 vCPUs (Intel Xeon).", "r²SCAN+rVV10 single point with independent-particle optics (28 atoms, 24 k-points, 1 k-point for the optics, 49 empty bands): 25 s on 16 vCPUs (AMD EPYC).", "Together these used 37 vCPU-minutes."]}}